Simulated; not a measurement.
{"material": "amorphous Ti₆₅Pb₁₉Nb₁₆ oxide", "nominal_atomic_percent": {"Nb": 5.54, "O": 65.4, "Pb": 6.57, "Ti": 22.49}, "how_its_cells_were_made": "The learned potential PET-MAD-S 1.6 cooled 6 melts of about 100 atoms (starting temperature 2900 to 3800 K) at 65 to 83 K/ps, with its pressure corrected to DFT's, to 45% of their starting temperature, and then to 300 K in a few ps. VASP, in r²SCAN+rVV10 without spin, then relaxed each glass's atoms and volume at 0 K. Springs kept the hot anions from pairing. So fast a quench leaves more disorder than a real glass has, and the composition may really crystallise or unmix.", "cell": "Number 3 of 6. One cell's values scatter about the glass's.", "atoms_in_the_cell": {"Nb": 4, "O": 63, "Pb": 7, "Ti": 23}, "structure": {"method": "A learned potential's quench, last relaxed in r²SCAN+rVV10 by our DFT code.", "cubic_cell_side_angstrom": 10.877, "positions_angstrom": {"Nb": [[1.84, 4.39, 1.36], [3.75, 1.07, 5.75], [8.35, 9.69, 1.31], [9.02, 1.45, 6.15]], "O": [[8.15, 0.17, 2.66], [8.8, 10.33, 5.89], [9.05, 2.34, 1.45], [3.03, 6.89, 4.33], [1.51, 8.94, 9.14], [8.92, 3.43, 6.53], [5.78, 6.3, 4.64], [8.98, 6.0, 4.95], [5.53, 8.29, 9.74], [4.97, 3.99, 3.83], [9.89, 2.23, 4.47], [6.95, 8.47, 1.3], [5.36, 0.26, 6.52], [7.77, 4.55, 0.66], [7.25, 6.12, 9.02], [7.02, 5.06, 6.42], [2.48, 3.28, 3.01], [2.17, 4.99, 10.45], [6.75, 3.35, 8.57], [10.13, 10.21, 8.43], [3.12, 7.92, 7.22], [0.76, 1.08, 2.82], [1.36, 2.64, 0.24], [9.51, 4.36, 8.94], [9.54, 9.38, 10.75], [10.75, 1.21, 6.74], [7.81, 9.38, 8.56], [5.32, 2.8, 6.3], [5.88, 7.66, 6.86], [7.52, 0.09, 0.02], [0.24, 7.54, 4.19], [3.63, 9.67, 0.03], [4.13, 1.27, 3.92], [1.87, 2.2, 5.41], [10.07, 1.0, 10.33], [1.55, 5.92, 2.35], [1.31, 6.25, 6.32], [9.72, 8.89, 2.45], [4.36, 7.31, 1.68], [10.7, 5.02, 0.37], [7.5, 1.61, 4.88], [8.01, 1.14, 7.91], [1.24, 10.82, 0.62], [8.35, 3.97, 3.36], [3.99, 4.03, 1.25], [8.38, 7.49, 7.07], [3.75, 1.37, 1.25], [2.63, 10.53, 5.85], [0.33, 4.45, 4.58], [1.63, 0.79, 8.84], [4.09, 5.4, 6.42], [9.35, 6.23, 2.21], [7.79, 8.1, 4.32], [3.3, 1.92, 7.44], [5.35, 1.13, 9.12], [6.3, 2.3, 2.37], [4.6, 8.73, 4.74], [0.17, 3.45, 2.2], [2.28, 9.4, 2.85], [1.22, 3.56, 8.27], [0.42, 6.53, 8.91], [0.1, 8.59, 6.71], [4.72, 9.76, 2.23]], "Pb": [[6.49, 10.21, 4.46], [0.29, 7.39, 0.76], [0.71, 10.04, 4.49], [3.39, 2.91, 9.85], [3.79, 9.89, 8.54], [6.8, 2.44, 0.05], [5.9, 5.48, 2.24]], "Ti": [[7.96, 2.02, 3.08], [0.1, 1.67, 1.09], [1.29, 7.61, 7.66], [1.31, 6.13, 4.56], [7.29, 6.82, 5.61], [5.12, 8.64, 0.7], [7.89, 4.62, 8.12], [4.2, 7.18, 5.93], [9.25, 9.11, 7.17], [0.66, 10.47, 9.72], [6.79, 7.77, 8.49], [0.34, 4.8, 9.4], [6.12, 1.68, 7.68], [3.73, 8.35, 3.23], [5.38, 4.47, 5.58], [0.93, 2.62, 3.86], [9.36, 7.4, 3.56], [1.45, 2.03, 7.38], [9.39, 4.2, 4.9], [3.01, 10.64, 1.44], [8.68, 0.02, 9.45], [9.25, 4.4, 1.55], [4.3, 2.68, 2.63]]}}, "density": {"method": "The volume that VASP's r²SCAN+rVV10 gave after the learned potential's quench.", "known_error": "It was 4% from the measured density (root mean square) in 45 oxide glasses and dense films.", "g_per_cm3": 5.07}, "thermal_conductivity": {"method": "Calculated by the harmonic theory of Allen and Feldman, in r²SCAN+rVV10 without spin, by our plane-wave PAW DFT code. That relaxed the cell's atoms again at its volume, to 0.003 eV/Å, and found its force constants by perturbation theory, at 500 eV and Γ. They were interpolated to 4×4×4 wavevectors, with the long-ranged forces of the Born charges. A mode's diffusivity sums its couplings to the others by the heat flux, and we gave that sum's delta function a Gaussian's standard deviation of 1.1 meV, which is four spacings of the lower half of the modes. The modes have Bose–Einstein statistics, and the structure is frozen at every temperature. Anharmonicity, the long free paths of sound waves, any electrons' heat and a film's interfaces are left out.", "known_error": "It usually reads low, and it failed its check on films. For about 55 bulk oxide glasses at room temperature, it gave a median 0.8 of the measured value, and 0.65 to 1.1 for eight in ten. About a quarter of those were measured as diffusivities, which we multiplied by our own heat capacities. For 19 oxide and nitride films the median was 0.8 too, but that range was 0.5 to 1.6, and it predicted the changes between one laboratory's films no better than assuming none. In–Zn and In–Ga–Zn oxides read 0.45 to 0.75, and no oxide of Hf or Zr could be checked. Other temperatures are nearly unchecked, and the cold values can be much lower still, as Si₃N₄'s was at 100 K.", "at_300_k_w_per_m_k": 0.874, "along_x_y_and_z_at_300_k_w_per_m_k": [0.834, 0.864, 0.924], "by_temperature_w_per_m_k": {"100 K": 0.405, "150 K": 0.587, "200 K": 0.716, "250 K": 0.808, "300 K": 0.874, "400 K": 0.957, "500 K": 1.0, "600 K": 1.03}}, "dielectric_response": {"method": "Perturbation theory in r²SCAN+rVV10 by our DFT code, on a shifted 2×2×2 mesh, with the ions' part from the harmonic modes at Γ. One soft mode can dominate that part in a cell.", "known_error": "These weren't themselves checked against measurements. In 356 oxide cells both constants were a median 2% above those of a method in VASP, whose static constant erred by about 25% against measured oxides. That one was 1.6 to 1.8 times too high for five of nine films with much La or Zr, and only 0.4 to 0.6 of the four highest measured constants, those of Nb₂O₅, SrTa₂O₆, LaLuO₃ and a bismuth borate.", "electronic_dielectric_constant": 5.19, "static_dielectric_constant": 34.7, "mean_born_charges_e": {"Nb": 5.98, "O": -2.66, "Pb": 3.52, "Ti": 5.17}}, "run_times": ["r²SCAN+rVV10 relaxation, perturbation theory with a field and Allen–Feldman sums in our DFT code (97 atoms): 601 s on 16 vCPUs (AMD EPYC)."]}